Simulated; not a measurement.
{"formula": "MgCo3Al2", "space_group": "P4/mmm", "property": "electric field gradients and quadrupole couplings", "method": {"name": "r²SCAN", "program": "dft", "known_error": "In our tests on 74 crystals, none a known magnet or with a U, 83 quadrupole couplings lay typically 10% from the measured ones, but small ones can be far off, and in four salts with nearly degenerate d orbitals Fe's Mössbauer splittings were mostly 1.6 to 3 times too large."}, "notes": ["The gradients are for atoms at rest. Vzz is the tensor's principal value of largest size. A coupling is the size of eQVzz/h, for the isotope's tabulated quadrupole moment Q (Stone, IAEA, INDC(NDS)-0833, 2021). A site's number counts its element's sites in the structure's order.", "The gradients are those of the magnetic state, whose order, uneven filling of the orbitals or slight distortion can give a site a gradient or an asymmetry that the structure's symmetry forbids. Where it makes a site's atoms differ, the largest is given. An NQR line leaves out the hyperfine field of that order, which would split it.", "The remaining notes are on the crystal's structure and ground state.", "r²SCAN puts the magnetic metals Cr, Fe and Co too low in energy beside many of their compounds, so one that has been made can seem unstable, most of all where that element is among its competing phases."], "caution": "Some of these results are doubtful; see the notes after them.", "values": {"sites": {"Mg": {"Vzz_1e21_V_per_m2": -0.05, "asymmetry": 0.0, "isotope": "25Mg", "quadrupole_coupling_size_MHz": 0.253, "highest_NQR_line_MHz": 0.076}, "Co1": {"Vzz_1e21_V_per_m2": -2.4, "asymmetry": 0.0, "isotope": "59Co", "quadrupole_coupling_size_MHz": 24.3, "highest_NQR_line_MHz": 5.21}, "Co2": {"Vzz_1e21_V_per_m2": 1.82, "asymmetry": 0.0, "isotope": "59Co", "quadrupole_coupling_size_MHz": 18.5, "highest_NQR_line_MHz": 3.97}, "Al": {"Vzz_1e21_V_per_m2": -0.18, "asymmetry": 0.0, "Vzz_axis": "along c", "isotope": "27Al", "quadrupole_coupling_size_MHz": 0.648, "highest_NQR_line_MHz": 0.194}}}, "structure": {"cell": {"a": 2.861, "c": 8.811}, "sites": [["Mg", "1a", 0, 0, 0], ["Co", "1d", 0.5, 0.5, 0.5], ["Co", "2h", 0.5, 0.5, 0.1859], ["Al", "2g", 0, 0, 0.3374]], "relaxed_in": "r²SCAN", "starting_structure": "a calculated one from the Alexandria database"}, "ground_state": {"method": "r²SCAN", "program": "dft", "energy_above_hull_meV_per_atom": 111, "magnetic_order": "antiferromagnetic"}, "notes_on_the_results": {"notes": ["By Löwdin's projections, Al's p orbital along the axis of Vzz holds 0.91 electrons, and the two across it 0.81 each on average. These counts move charge from anions to cations, so they compare only between sites with like neighbours, and to about 0.03 electron. In our tests an imbalance of under 0.2 electron followed the gradient poorly.", "At Mg, Co1 and Co2, a coarser mesh of k-points may change the gradient by up to a quarter, or by 0.04 × 10²¹ V/m² where it is small.", "The remaining notes are on the crystal's structure and ground state.", "DFT often gives a metal weak moments that the real one lacks, so this one's may not be real."]}, "run_times": {"this_property": ["r²SCAN single point with electric field gradients, 2 runs (12 atoms, spin-polarised): 31 s (576 k-points) and 59 s (1,600 k-points) on 16 vCPUs (AMD EPYC).", "r²SCAN single point (12 atoms, 576 k-points, spin-polarised): 35 s on 16 vCPUs (AMD EPYC).", "Together these used 33 vCPU-minutes."]}}